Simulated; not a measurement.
{"formula": "CaMgIn", "space_group": "Pnma", "property": "orbital make-up of the electronic states", "method": {"name": "r²SCAN, with Löwdin's projections of the states", "program": "our DFT code", "known_error": "In our tests on 61 crystals, our DFT code and VASP agreed within 0.05 eV on a centre and 1 point on a share nine times in ten, but another choice of orbitals often changes a share by 10 to 60% of itself, and typically moves a centre by 0.1 eV, or by 0.3 for an early metal's d and 0.7 for a metal's p."}, "notes": ["Our DFT code projects the states on free atoms' orbitals, made orthogonal by Löwdin's method, and our own script averages over energy, so counts and shares are approximate.", "A shell's centre is the mean energy of the middle 80% of its filled states, over all its element's atoms, and its marks are the means around their 10% and 90% points. Its count includes its share of the bonds, so a formally empty shell has one too.", "Energies are from the Fermi level, and states are counted down to −17 eV. A shell may have gaps between its marks, so its centre is a mean and needn't be a level. Weight in a distant band can pull a mark far out, and the centre too.", "Densities of states are of both spins, and are converged to about 5%, except beside narrow peaks and in dips. Those at the Fermi level are averaged over about 0.1 eV, so beside a steep edge they take in its tail.", "The rest of the states lies in shells that aren't named, such as most elements' outer s, or in no orbital, as between the atoms. Most metals' empty p shells aren't projected on, so their neighbours' counts and shares take in part of that weight.", "The empty d shell of Ca is projected on for the shares, and not for the counts.", "The d shell of Ca is wide enough to take in part of the neighbours' states, so its weight at the Fermi level can be too high.", "These states are calculated without spin–orbit coupling, which would split In 5p."], "values": {"filled_shells": {"In 5s": {"electrons_per_atom": 1.6, "centre_eV": -5.48, "lower_mark_eV": -6.7, "upper_mark_eV": -2.3}, "In 5p": {"electrons_per_atom": 3.6, "centre_eV": -1.49, "lower_mark_eV": -3.3, "upper_mark_eV": -0.3}}, "states_at_the_fermi_level_per_eV_per_atom": 0.57, "mean_states_per_eV_per_atom_in_ranges_from_the_fermi_level": {"−1.5 to 0 eV": 0.58, "−0.3 to 0 eV": 0.56, "0 to 0.3 eV": 0.56, "0 to 1.5 eV": 0.41}, "shares_at_the_fermi_level_percent": {"In 5p": 60, "Ca 3d": 29, "In 5s": 1, "the rest": 9}, "states_at_the_fermi_level_per_eV_per_atom_of_its_element": {"Ca 3d": 0.5, "In 5s": 0.022, "In 5p": 1.04}}, "structure": {"cell": {"a": 7.741, "b": 4.85, "c": 8.791}, "sites": [["Ca", "4c", 0.0117, 0.25, 0.1935], ["Mg", "4c", 0.1623, 0.25, 0.5655], ["In", "4c", 0.2761, 0.25, 0.8888]], "relaxed_in": "r²SCAN", "starting_structure": "a calculated one from the Alexandria database"}, "ground_state": {"method": "r²SCAN", "program": "our DFT code", "energy_above_hull_meV_per_atom": 6, "magnetic_order": "none"}, "notes_on_the_results": {"notes": ["Within 1.5 eV of the Fermi level the density of states, per eV and atom and averaged over about 0.1 eV, is highest (0.67) at −0.40 eV. It stays above half of that from −1.98 to +0.47 eV, which reaches beyond those 1.5 eV. Within 1.5 eV of the Fermi level it is lowest (0.25) at +0.70 eV.", "The remaining notes are on the crystal's structure and ground state.", "The crystal lies 6 meV per atom above another structure of this formula, one from OQMD in space group P-62m."]}, "run_times": {"this_property": ["Our DFT code, r²SCAN single point with density of states, 2 runs (12 atoms, 160 k-points, 1,008-point k-mesh for the density of states): 47 to 53 s each on 16 vCPUs (Intel Xeon).", "Of these, the runs added for the analysis of the shells (methods run: r²SCAN) used 13 vCPU-minutes.", "Of these, the runs added for the analysis of the Fermi level (methods run: r²SCAN) used 14 vCPU-minutes.", "A calculation may also rest on runs that weren't added for it."]}}